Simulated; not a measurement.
{"formula": "LiY2AgTe4", "space_group": "P2/m", "property": "effective masses", "method": {"name": "r²SCAN+rVV10 without spin–orbit coupling or phonons, as the bare bands' conductivity masses, averaged over each edge's carriers at 300 K", "program": "The DFT code and BoltzTraP2 26.3.1", "known_error": "In our tests against HSE06 with spin–orbit coupling, r²SCAN's mean masses were 8% off for the electrons of 12 semiconductors and 13% off for the holes of nine, which were mostly too light."}, "notes": ["A carrier's mass is the harmonic mean over directions.", "The distance to the next band is the least at one k-point, among the states within 0.1 eV of the edge.", "Spin–orbit coupling on its heavy atoms can change the masses markedly.", "Coordinates of k are in the reciprocal axes of the conventional cell.", "The remaining notes are on the crystal's structure and ground state.", "r²SCAN+rVV10 puts Cu's and Ag's filled d levels too high, so such a compound's gap is typically 0.6 to 1.1 eV too narrow, and can close.", "With spin–orbit coupling a gap in r²SCAN+rVV10 is usually too narrow, so it needn't be nearer the real one than the gap without."], "values": {"electron_mass_mₑ": 0.54, "electron_masses_by_direction_mₑ": {"at 18° from a": 0.48, "along b": 0.55, "at 18° from the normal to the ab plane": 0.62}, "electron_density_of_states_mass_mₑ": 0.71, "effective_density_of_conduction_states_at_300_K_per_cm3": 1.5e+19, "conduction_bottom_at": "zone-boundary point k = (0.5, 0.5, −0.5)", "distance_to_the_next_conduction_band_eV": 0.04, "hole_mass_mₑ": 0.4, "hole_masses_by_direction_mₑ": {"along b": 0.3, "at 2° from c": 0.35, "at 2° from the normal to the bc plane": 0.73}, "hole_density_of_states_mass_mₑ": 1.0, "effective_density_of_valence_states_at_300_K_per_cm3": 2.6e+19, "valence_top_at": "zone-boundary point k = (0.5, 0, 0)", "distance_to_the_next_valence_band_eV": 0.01}, "structure": {"cell": {"a": 7.449, "b": 4.347, "c": 7.527, "beta": 109.89}, "sites": [["Li", "1a", 0, 0, 0], ["Ag", "1f", 0, 0.5, 0.5], ["Y", "1e", 0.5, 0.5, 0], ["Y", "1g", 0.5, 0, 0.5], ["Te", "2m", 0.245, 0, 0.7485], ["Te", "2n", 0.2458, 0.5, 0.2468]], "relaxed_in": "r²SCAN+rVV10", "starting_structure": "a calculated one from the Alexandria database"}, "ground_state": {"method": "r²SCAN+rVV10", "program": "dft", "energy_above_hull_meV_per_atom": 33, "magnetic_order": "none"}, "run_times": {"this_property": ["r²SCAN+rVV10 single point with band energies, 5 runs (8 atoms, 48 k-points): from 5 s (bands at 72 k-points) to 17 s (bands at 320 k-points) on 16 vCPUs, summing to 53 s.", "r²SCAN+rVV10 single point with band energies (8 atoms, 48 k-points, bands at 16 k-points): 14 s on 4 vCPUs (Intel Xeon).", "BoltzTraP2, band interpolation and Boltzmann transport (8 atoms, 5 bands, 595 irreducible k-points): 23 s on 4 vCPUs (AMD EPYC).", "Together these used 17 vCPU-minutes."]}}